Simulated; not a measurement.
{"formula": "La3Pt4Sn4", "space_group": "Immm", "property": "Mössbauer parameters", "of": {"nucleus": "119Sn"}, "method": {"name": "r²SCAN", "program": "dft", "known_error": "In our tests its isomer shifts missed 27 measured ones by 0.12 mm/s on average, and its splittings were typically a quarter off, and too large for tin(II)."}, "notes": ["The parameters are for atoms at rest. Velocities are for the γ ray of 23.87 keV. The splitting has the sign of eQVzz, for the excited level's tabulated quadrupole moment Q of −132 mb (Stone, IAEA, INDC(NDS)-0833, 2021).", "The isomer shift is against CaSnO₃ or SnO₂, from the density at the nucleus by a straight line that is fitted to the measured shifts of 27 sites. How well it ranks similar crystals hasn't been tested.", "Spin–orbit coupling is left out, which can move the gradients at and beside Pt and Sn. In our tests it moved some heavy elements' by next to nothing, and Bi's in Bi₂Se₃ by over half."], "structure": {"cell": {"a": 4.345, "b": 7.611, "c": 15.434}, "sites": [["La", "2a", 0, 0, 0], ["La", "4j", 0.5, 0, 0.3833], ["Pt", "4h", 0, 0.1974, 0.5], ["Pt", "4i", 0, 0, 0.2191], ["Sn", "8l", 0, 0.3003, 0.3303]], "relaxed_in": "r²SCAN", "starting_structure": "a calculated one from the Alexandria database"}, "values": {"sites": {"Sn": {"isomer_shift_mm_per_s": 1.77, "quadrupole_splitting_mm_per_s": -0.73, "Vzz_1e21_V_per_m2": 8.69, "asymmetry": 0.33, "Vzz_axis": "at 55° to its shortest bond (to Pt)"}}}, "ground_state": {"method": "r²SCAN", "program": "dft", "energy_above_hull_meV_per_atom": 53, "magnetic_order": "none"}, "notes_on_the_results": {"notes": ["By Löwdin's projections, Sn's valence shell holds 1.38 s and 2.78 p electrons, of which the p orbital along the axis of Vzz holds 0.88 electrons, and the two across it 0.95 each on average. These counts move charge from anions to cations, so they compare only between sites with like neighbours, and to about 0.03 electron. In our tests an imbalance of under 0.2 electron followed the gradient poorly. In a few test crystals an s electron was worth about +3.6 mm/s of shift, and a p electron −0.4."]}, "run_times": {"this_property": ["r²SCAN single point with electric field gradients, 2 runs (11 atoms): 14 s (384 k-points) and 20 s (960 k-points) on 16 vCPUs (AMD EPYC).", "r²SCAN single point (11 atoms, 384 k-points): 16 s on 16 vCPUs (AMD EPYC).", "Together these used 13 vCPU-minutes."]}}